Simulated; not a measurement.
{"defect": "one of the stack's own As–As bonds", "passivant": "S", "place": "1.2 Å into the In₀.₅Ga₀.₅As from interface 1, the upper As-terminated (001) face of In₀.₅Ga₀.₅As under Al₂O₃", "stack": "Al₂O₃ on As-terminated In₀.₅Ga₀.₅As(001)", "series": ["the passivants of one bond (at As100–As103, one of the stack's own As–As bonds) in a stack of Al₂O₃ on As-terminated In₀.₅Ga₀.₅As(001), by the passivant"], "model": "The clean cell has 247 atoms and is 11.8 × 11.7 Å in the plane. It repeats 20 Å of In₀.₅Ga₀.₅As and 12 Å of amorphous Al₂O₃, with no vacuum. The cell is a periodic stack of 20 Å of In₀.₅Ga₀.₅As(001), at its own r²SCAN lattice in the plane, and 12 Å of amorphous Al₂O₃, of about 3.2 g/cm³. The alloy is ordered, with In and Ga in alternate planes that are normal to the interface. The channel's two faces have 13 As–Al and 4 As–H bonds, and 4 As–As between their own atoms. The film has just enough oxygen to close every shell. The learned potentials NEP89 and PET-MAD melted the film and cooled it over about 110 ps, with restraints that kept the faces' chosen bonds, the layers and a small dipole, and kept it from crystallising. It was chosen from several such quenches for a clean gap and a weak field in the channel, in r²SCAN. r²SCAN made and undid 12 defects in it, to let it settle, and relaxed its atoms and its period. A real interface has many local structures, and this is only one model. Its faces' As was allowed to bond to the film's metal but not to O, which sets a large dipole. Seven As atoms there are threefold. In HSE06 the film's bands, and probably its defects' levels with them, lie 1.7 eV lower against the channel than on a cation-terminated (001) face, and the barrier for electrons is 1.1 eV in place of 2.8. Measured barriers are nearer the latter.", "method": "Plane-wave PAW DFT in our DFT code, with waves that fade out about a cutoff of 510 eV and end at 561, the one k-point (¼, ¼, ¼) and 0.01 eV of Gaussian smearing. The meta-GGA r²SCAN and the screened hybrid HSE06 each relaxed all the atoms, at a fixed lattice. The learned potential PET-MAD, which knows no charge, relaxed 44 starts of the bare defect and 80 with the passivant, and proposed their forms. Rough neutral single points, and then the relaxed states' orbitals, suggested which charges could be stable with the Fermi level between about -1.6 and 1.4 eV on HSE06's scale below. No charge past ±4 was tried, nor past ±2 in a cell that differs from the clean one only by an O atom or an added H. r²SCAN relaxed the likeliest forms, and any that were built by rule, with the charge +2, +1 or 0 when bare and +4, +3, +2, +1, 0, −1 or −2 with the passivant. In each charge that the bare defect or the passivated one held, it also relaxed any new form among the lowest two that another learned potential found from those forms and 32 or more distortions. For the bare and the passivated defect that search had two rounds, whose starts and forms are counted together, repeats included. The second had more and other distortions, and handed up to twice as many forms to r²SCAN. HSE06 relaxed the lowest of them, and further starts. Each charge's lowest state was then solved again with a free spin and a search for lower electronic states. A charge counts only if it stays at the defect, and its periodic images are removed by this study's own solution of Komsa and Pasquarello's model for layered dielectrics. The single points are only of the charges that HSE06 holds. So small a cell can't show a shallow level. A layer's band edges are calculated apart, in the same functional on a k-mesh, and lined up by the potential at its inner atoms. They are the bulk material's, and lack a thin layer's confinement, though a monolayer's are those of the lone sheet. A crystal's have r²SCAN's shift from spin–orbit coupling, which nothing else has, and a glass's lie in the tails of its bands. No energy has vibrations or temperature.", "known_errors": "Against 10 measured activation energies of H₂'s reaction with dangling bonds and of the H's loss, with zero-point terms, HSE06 was 0.35 eV off on average (16% of their size). That missed our marks, but beat predicting no change between like cases. The others' mean misses were: HISS 0.36 eV (17%), r²SCAN 0.39 eV (18%). At the Si and Ge of a channel, its barriers counted from H₂ in the gas were on average 0.33 eV too low (21%), and its energies to free an H atom 0.48 eV too high (18%). Some of the measured barriers count from H₂ dissolved in the oxide, which could move that first error by 0.1 eV (6%) either way. Those are all in Si, SiGe, SiC or SiO₂, and no other material's, passivant's or step's energy was checked. r²SCAN's anharmonic X–H stretches were on average 2.6% from 12 measured ones, some of them on free surfaces. That failed our check, as it did no better between like cases than predicting no change. Against 10 measured levels of dangling bonds at Si and SiC under SiO₂, HSE06 was 0.58 eV off on average (28% of the gap). That failed our check, as it did no better between like cases than predicting no change. On Si its +1/0 levels were on average 0.31 eV too low (28%), and its 0/−1 levels 0.13 eV too high (12%). On SiC those of a C adatom over a second-layer C, which may not be the measured centre, were 2.01 eV too high (62%). Against 46 measured levels of main-group defects in bulk crystals, placed in the middle of such stacks' channels, HSE06 gave a value for 43, and was 0.13 eV off on average (7% of the gap). That missed our marks, but beat predicting no change between like cases. Against 24 measured levels of transition metals placed likewise, HSE06 was 0.18 eV off on average (13% of the gap). That passed our check. Against 9 measured levels in insulators, which are less surely assigned, HSE06 gave a value for 7, and was 0.54 eV off on average (8% of the insulator's calculated gap), mostly too low. That missed our marks, but beat predicting no change between like cases. Against 36 measured valence offsets at insulators, HSE06 was 0.73 eV off on average (36% of their size), mostly too low. That missed our marks, but beat predicting no change between like cases. HSE06's isotropic hyperfine couplings were a median of 22% from 9 measured ones. That missed our marks, but beat predicting no change between like cases. This stack's HSE06 barrier for holes from In₀.₅Ga₀.₅As into amorphous Al₂O₃, as a mean over its interfaces, is 1.17 eV (44%) over one laboratory's measurement. This stack's HSE06 barrier for electrons from the valence edge of In₀.₅Ga₀.₅As into amorphous Al₂O₃, as a mean over its interfaces, is 1.76 eV (52%) under the median of 2 laboratories' measurements. A 4×4 k-mesh moved r²SCAN's formation energies of seven defects by up to 0.03 eV (about 1%) in a stack on Si that is 12 Å wide, and a Si vacancy's by 0.18 eV (about 5%) in one of 11 Å. The search for forms had one round unless the method says two, and it can miss a lower one, above all in a glass. After one round, a harder search put some charge over 0.1 eV lower in r²SCAN in 18 of 70 random defects, by 0.55 eV on average (19% of those formation energies) and up to 1.3. After two, a third round did so in 8 of 50 others, by 0.47 eV on average (23% of those formation energies) and up to 1.0. A state with fewer than two unpaired electrons had our DFT code's light search for lower electronic states, and its standard one lowered none of 180 such states. In 139 defects, VASP's r²SCAN levels on the same structures differed by 0.02 eV on average (0.8% of the first layer's HSE06 gap). In 73 cases drawn at random, a wider search from another seed found a passivated form over 0.1 eV lower in r²SCAN for 21, by up to 3.44 eV (74% of its binding energy). In 69 cases, VASP's r²SCAN binding energy on the same structures differed by 0.03 eV on average (0.5%).", "notes": ["In HSE06's charge +2 the passivant has left the defect's own atoms, and bonds to In95, Ga96 and Al171.", "In HSE06's charge +1 the passivant has left the defect's own atoms, and bonds to In95, Ga96 and Al171.", "In HSE06's charge 0 the passivant has left the defect's own atoms, and bonds to In95, Ga96 and Al171.", "At a level outside the gap of In₀.₅Ga₀.₅As, one of the two charges would in time give its carrier to those bands. It stays at the defect here, since this thin cell's gap is wider or its own atoms hold it.", "With the passivant: In HSE06 these atoms have left their sites in the clean stack, by up to 4.0 Å: in charge +2 and +1, As103; in charge 0, As103 and As104. The energies and levels of such a charge include that rearrangement."], "conventions": "Edges, levels and orbitals count from each functional's own valence edge of In₀.₅Ga₀.₅As, where that layer comes nearest to the bare defect. A built-in field makes that edge vary with depth, which moves any energy that changes the charge. A binding energy is what it takes to remove the passivant, and a reaction energy is negative where passivation gives energy off. A solid element has its r²SCAN structure, a dense k-mesh, and no spin unless it's Cr, Mn, Fe, Co or Ni. An energy at an edge or at mid-gap has the Fermi level there in In₀.₅Ga₀.₅As, and each defect in its lowest held charge. Atoms keep their numbers in the clean stack, added ones follow those, and z runs across the layers. Each near atom is at its periodic image nearest the defect, so a bond may cross the cell's edge. An IAO charge is an atom's charge in our DFT code's intrinsic atomic orbitals.", "band_edges_eV": {"HSE06": {"In₀.₅Ga₀.₅As": {"valence": 0.0, "conduction": 0.52}, "amorphous Al₂O₃": {"valence": -4.07, "conduction": 1.37}}, "HISS": {"In₀.₅Ga₀.₅As": {"valence": 0.0, "conduction": 0.84}, "amorphous Al₂O₃": {"valence": -4.67, "conduction": 1.84}}, "TASK": {"In₀.₅Ga₀.₅As": {"valence": 0.0, "conduction": 0.83}, "amorphous Al₂O₃": {"valence": -3.77, "conduction": 2.35}}, "r²SCAN": {"In₀.₅Ga₀.₅As": {"valence": 0.0, "conduction": 0.19}, "amorphous Al₂O₃": {"valence": -3.41, "conduction": 0.96}}, "G₀W₀ from HSE06, in the bulk crystal, on HSE06's scale, with no like correction to the defect's levels": {"known_error": "G₀W₀'s edges aren't shown to be better than the hybrids'. It has no vertex terms or vibrations, its gap of Si is 1.41 eV, or 26% over the 1.12 measured at room temperature, and a start from r²SCAN made seven crystals' gaps 6 to 15% narrower.", "In₀.₅Ga₀.₅As": {"valence": -0.53, "conduction": 0.14}}}, "binding_energy_eV": {"against a free S atom": {"with both in charge +2": {"HSE06": 3.63, "HISS": 3.54}, "with both in charge +1": {"HSE06": 3.71, "HISS": 3.65, "r²SCAN": 3.97}, "with both in charge 0": {"HSE06": 3.37, "HISS": 3.32, "r²SCAN": 3.63}, "at the valence edge": {"HSE06": 3.53, "HISS": 3.65, "r²SCAN": 3.64}, "at mid-gap": {"HSE06": 3.37, "HISS": 3.32, "r²SCAN": 3.63}, "at the conduction edge": {"HSE06": 3.37, "HISS": 3.32, "r²SCAN": 3.63}}}, "reaction_energy_at_mid-gap_eV": {"exchanging atoms with orthorhombic S₈": {"HSE06": -0.52, "HISS": -0.63, "r²SCAN": -0.68}, "from H₂S, giving off H₂": {"HSE06": -0.1, "HISS": -0.13, "r²SCAN": -0.4}}, "effect on the gap of In₀.₅Ga₀.₅As": {"bare, it is neutral across the gap; with the passivant, it has a deep level in the gap": ["HSE06", "TASK", "r²SCAN"], "bare, it has a deep level in the gap; with the passivant, it has a deep level in the gap": ["HISS"]}, "lowest_held_charges_as_the_Fermi_level_rises_through_that_gap": {"bare": {"HSE06": ["0"], "HISS": ["+1", "0"], "TASK": ["0"], "r²SCAN": ["0"]}, "passivated": {"HSE06": ["+1", "0"], "HISS": ["+1", "0"], "TASK": ["+1", "0", "−2"], "r²SCAN": ["+1", "0"]}}, "charge_transition_levels_eV": {"bare": {"+2/+1": {"HSE06": -0.19, "HISS": -0.19, "TASK": -0.32}, "+1/0": {"HSE06": -0.18, "HISS": 0.07, "TASK": -0.2, "r²SCAN": -0.34}}, "passivated": {"+2/+1": {"HSE06": -0.27, "HISS": -0.29, "TASK": -0.3}, "+1/0": {"HSE06": 0.17, "HISS": 0.39, "TASK": 0.14, "r²SCAN": 0.01}, "0/−1, which are never the lowest together in HSE06": {"HSE06": 1.05, "HISS": 1.13, "TASK": 1.05, "r²SCAN": 0.93}, "0/−2": {"HSE06": 0.86, "HISS": 0.97, "TASK": 0.76, "r²SCAN": 0.7}, "−1/−2, which are never the lowest together in HSE06": {"HSE06": 0.67, "HISS": 0.82, "TASK": 0.47, "r²SCAN": 0.48}}}, "agreement_of_the_functionals": {"spread_of_the_binding_energy_at_mid-gap": "0.31 eV, or 9% of HSE06's binding energy", "all_give_the_reaction_with_the_elements_one_sign": true}, "bare_at_mid-gap_in_HSE06": [{"charge": "0", "net_spin_moment_mu_B": 0, "atoms": [{"atom": "As100", "bonds_angstrom": {"As103": 2.523, "Ga92": 2.531, "In93": 2.626}, "bond_angles_degrees": [96.9, 97.4, 105.5], "iao_charge": -0.14, "iao_charge_in_the_clean_stack": -0.14}, {"atom": "As103", "bonds_angstrom": {"Al171": 2.424, "As100": 2.523, "Ga96": 2.638, "In95": 2.66}, "bond_angles_degrees": [90.1, 107.3, 110.3, 111.0, 115.7, 119.7], "iao_charge": -0.18, "iao_charge_in_the_clean_stack": -0.18}], "distances_across_the_defect_angstrom": {"As100–As103": 2.52}, "largest_move_of_a_host_atom_angstrom": {"within 5 Å": 0.0, "beyond": 0.01}, "included_correction_for_periodic_images_eV": 0.0}], "passivated_in_HSE06": [{"charge": "+2", "net_spin_moment_mu_B": 0, "atoms": [{"atom": "S248", "bonds_angstrom": {"Al171": 2.318, "Ga96": 2.336, "In95": 2.591}, "bond_angles_degrees": [112.9, 117.1, 118.4], "iao_charge": -0.36}, {"atom": "As100", "bonds_angstrom": {"Ga92": 2.451, "As97": 2.479, "In93": 2.64}, "bond_angles_degrees": [94.2, 96.3, 98.8], "iao_charge": -0.1, "iao_charge_in_the_clean_stack": -0.14}, {"atom": "As103", "bonds_angstrom": {"As104": 2.284, "Ga96": 2.518, "In89": 2.704}, "bond_angles_degrees": [104.6, 112.5, 117.3], "iao_charge": -0.01, "iao_charge_in_the_clean_stack": -0.18}, {"atom": "In89", "bonds_angstrom": {"As83": 2.595, "As86": 2.658, "As97": 2.665, "As103": 2.704}, "bond_angles_degrees": [93.3, 106.5, 107.9, 110.1, 114.8, 122.9], "iao_charge": 0.25, "iao_charge_in_the_clean_stack": 0.23}, {"atom": "As104", "bonds_angstrom": {"As103": 2.284, "As99": 2.36}, "bond_angles_degrees": [104.6], "iao_charge": 0.11, "iao_charge_in_the_clean_stack": -0.13}, {"atom": "In95", "bonds_angstrom": {"S248": 2.591, "As84": 2.628, "As98": 2.65, "As85": 2.658}, "bond_angles_degrees": [91.6, 95.4, 108.6, 109.0, 121.6, 129.9], "iao_charge": 0.36, "iao_charge_in_the_clean_stack": 0.25}, {"atom": "Ga96", "bonds_angstrom": {"S248": 2.336, "As87": 2.43, "As88": 2.482, "As103": 2.518}, "bond_angles_degrees": [98.0, 99.9, 109.8, 112.2, 114.0, 123.5], "iao_charge": 0.18, "iao_charge_in_the_clean_stack": 0.07}, {"atom": "Al171", "bonds_angstrom": {"O145": 1.808, "O151": 1.903, "O191": 1.916, "O246": 1.944, "S248": 2.318}, "iao_charge": 1.19, "iao_charge_in_the_clean_stack": 1.11}], "distances_across_the_defect_angstrom": {"As100–As103": 5.42}, "new_bonds_angstrom": {"In89–As103": 2.7, "In95–S248": 2.59, "Ga96–S248": 2.34, "As97–As100": 2.48, "As103–As104": 2.28, "Al171–S248": 2.32}, "broken_bonds_angstrom": {"In89–As104": 4.26, "In95–As103": 6.22, "Ga96–As104": 3.8, "As100–As103": 5.42, "As103–Al171": 4.31, "Al184–O214": 2.72}, "largest_move_of_a_host_atom_angstrom": {"within 5 Å": 4.0, "beyond": 0.26}, "localised_orbitals": [{"eV": 0.05, "spin": "both", "filling": 0.0, "share_on_the_near_atoms": 0.68, "largest_shares": {"As104": 0.28, "As103": 0.18, "As99": 0.07, "Ga96": 0.05}}], "included_correction_for_periodic_images_eV": 0.13}, {"charge": "+1", "net_spin_moment_mu_B": 1, "atoms": [{"atom": "S248", "bonds_angstrom": {"Al171": 2.325, "Ga96": 2.373, "In95": 2.567}, "bond_angles_degrees": [113.5, 116.8, 118.0], "iao_charge": -0.36}, {"atom": "As100", "bonds_angstrom": {"Ga92": 2.452, "As97": 2.482, "In93": 2.64}, "bond_angles_degrees": [95.3, 97.4, 98.1], "iao_charge": -0.1, "iao_charge_in_the_clean_stack": -0.14}, {"atom": "As103", "bonds_angstrom": {"As104": 2.355, "Ga96": 2.435, "In89": 2.706}, "bond_angles_degrees": [105.7, 107.8, 108.4], "iao_charge": -0.08, "iao_charge_in_the_clean_stack": -0.18}, {"atom": "As104", "bonds_angstrom": {"As103": 2.355, "As99": 2.386}, "bond_angles_degrees": [108.7], "iao_charge": 0.04, "iao_charge_in_the_clean_stack": -0.13}, {"atom": "In89", "bonds_angstrom": {"As83": 2.64, "As86": 2.679, "As103": 2.706, "As97": 2.713}, "bond_angles_degrees": [89.0, 102.6, 107.3, 115.1, 119.3, 120.9], "iao_charge": 0.27, "iao_charge_in_the_clean_stack": 0.23}, {"atom": "In95", "bonds_angstrom": {"S248": 2.567, "As84": 2.634, "As98": 2.652, "As85": 2.666}, "bond_angles_degrees": [92.2, 94.4, 108.7, 109.1, 120.5, 131.1], "iao_charge": 0.35, "iao_charge_in_the_clean_stack": 0.25}, {"atom": "Ga96", "bonds_angstrom": {"S248": 2.373, "As103": 2.435, "As87": 2.449, "As88": 2.463}, "bond_angles_degrees": [96.8, 101.7, 108.7, 110.3, 115.3, 122.8], "iao_charge": 0.15, "iao_charge_in_the_clean_stack": 0.07}, {"atom": "Al171", "bonds_angstrom": {"O145": 1.799, "O191": 1.897, "O151": 1.906, "O246": 1.968, "S248": 2.325}, "iao_charge": 1.18, "iao_charge_in_the_clean_stack": 1.11}], "distances_across_the_defect_angstrom": {"As100–As103": 5.67}, "new_bonds_angstrom": {"In89–As103": 2.71, "In95–S248": 2.57, "Ga96–S248": 2.37, "As97–As100": 2.48, "As103–As104": 2.36, "Al171–S248": 2.33}, "broken_bonds_angstrom": {"In89–As104": 4.04, "In95–As103": 6.04, "Ga96–As104": 3.89, "As100–As103": 5.67, "As103–Al171": 3.96, "Al184–O214": 2.68}, "largest_move_of_a_host_atom_angstrom": {"within 5 Å": 3.67, "beyond": 0.26}, "hirshfeld_spins": {"As104": 0.55}, "hyperfine_couplings_MHz": [{"atom": "As104", "isotope": "As-75", "isotropic": 18.5, "principal_values": [-187.8, -182.8, 426.0]}, {"atom": "Ga96", "isotope": "Ga-69", "isotropic": 252.1, "principal_values": [238.1, 238.5, 279.6]}, {"atom": "In91", "isotope": "In-115", "isotropic": 246.6, "principal_values": [236.4, 242.3, 261.0]}, {"atom": "As81", "isotope": "As-75", "isotropic": 52.8, "principal_values": [41.2, 41.8, 75.4]}], "localised_orbitals": [{"eV": 0.54, "spin": "down", "filling": 0.0, "share_on_the_near_atoms": 0.64, "largest_shares": {"As104": 0.43}}], "included_correction_for_periodic_images_eV": 0.02}, {"charge": "0", "net_spin_moment_mu_B": 0, "atoms": [{"atom": "S248", "bonds_angstrom": {"Al171": 2.332, "Ga96": 2.378, "In95": 2.557}, "bond_angles_degrees": [114.0, 114.9, 117.6], "iao_charge": -0.36}, {"atom": "As100", "bonds_angstrom": {"Ga92": 2.455, "As97": 2.478, "In93": 2.639}, "bond_angles_degrees": [97.2, 97.6, 97.9], "iao_charge": -0.11, "iao_charge_in_the_clean_stack": -0.14}, {"atom": "As103", "bonds_angstrom": {"As104": 2.395, "Ga96": 2.404, "In89": 2.718, "Al225": 2.726}, "bond_angles_degrees": [96.2, 103.8, 105.9, 112.5, 115.8, 121.5], "iao_charge": -0.05, "iao_charge_in_the_clean_stack": -0.18}, {"atom": "In89", "bonds_angstrom": {"As83": 2.665, "As86": 2.706, "As103": 2.718, "As97": 2.731}, "bond_angles_degrees": [87.5, 99.2, 107.4, 116.4, 117.3, 124.9], "iao_charge": 0.28, "iao_charge_in_the_clean_stack": 0.23}, {"atom": "As104", "bonds_angstrom": {"As103": 2.395, "As99": 2.451, "Al210": 2.6}, "bond_angles_degrees": [98.1, 101.3, 141.1], "iao_charge": -0.12, "iao_charge_in_the_clean_stack": -0.13}, {"atom": "In95", "bonds_angstrom": {"S248": 2.557, "As84": 2.645, "As98": 2.656, "As85": 2.673}, "bond_angles_degrees": [90.6, 94.0, 109.9, 110.6, 118.8, 132.9], "iao_charge": 0.36, "iao_charge_in_the_clean_stack": 0.25}, {"atom": "Ga96", "bonds_angstrom": {"S248": 2.378, "As103": 2.404, "As87": 2.449, "As88": 2.477}, "bond_angles_degrees": [95.8, 99.9, 109.6, 112.7, 115.4, 122.1], "iao_charge": 0.14, "iao_charge_in_the_clean_stack": 0.07}, {"atom": "Al171", "bonds_angstrom": {"O145": 1.797, "O191": 1.831, "O151": 1.873, "O246": 2.036, "S248": 2.332}, "iao_charge": 1.17, "iao_charge_in_the_clean_stack": 1.11}], "distances_across_the_defect_angstrom": {"As100–As103": 5.78}, "new_bonds_angstrom": {"In89–As103": 2.72, "In95–S248": 2.56, "Ga96–S248": 2.38, "As97–As100": 2.48, "As103–As104": 2.4, "As103–Al225": 2.73, "As104–Al210": 2.6, "Al171–S248": 2.33}, "broken_bonds_angstrom": {"In89–As104": 4.26, "In95–As103": 5.95, "Ga96–As104": 3.78, "As100–As103": 5.78, "As103–Al171": 3.81, "Al184–O214": 2.57}, "largest_move_of_a_host_atom_angstrom": {"within 5 Å": 3.5, "beyond": 0.26}, "included_correction_for_periodic_images_eV": -0.01, "near_atoms_angstrom": {"S248": [-0.04, -1.49, -0.3], "O145": [0.29, 0.43, 2.19], "Al171": [0.24, -1.36, 2.02], "Ga96": [1.79, -0.7, -1.58], "In93": [-1.17, 2.25, -1.35], "As87": [0.5, 0.91, -2.9], "As103": [3.08, 0.36, 0.15], "H106": [1.69, 2.72, -0.07], "As100": [-3.04, 1.14, 0.14], "Al225": [1.91, 1.37, 2.39], "Al117": [-0.78, 1.65, 2.94], "O191": [1.89, -1.77, 2.71], "O151": [-1.17, -1.68, 3.19], "O246": [0.18, -3.39, 1.9], "In95": [-1.13, -3.6, -1.24], "O201": [-1.92, 2.86, 2.57], "Ga92": [-4.01, -0.33, -1.57], "As84": [-2.73, -2.14, -2.76], "O247": [3.17, 2.45, 1.9], "As104": [4.18, -1.48, 1.24], "As88": [3.24, -2.22, -2.89], "Al210": [3.4, -0.97, 3.67], "In89": [4.84, 2.0, -1.12], "As97": [-4.7, 2.97, -0.02], "As86": [3.38, 3.7, -2.65], "As85": [0.63, -4.94, -2.74], "As99": [-5.64, -1.69, -0.1], "As98": [-2.11, -5.8, -0.1], "As83": [-5.51, 0.89, -3.02]}}, {"charge": "−1", "net_spin_moment_mu_B": 1, "atoms": [{"atom": "S248", "bonds_angstrom": {"As100": 2.273, "Al171": 2.374, "Al117": 2.493}, "bond_angles_degrees": [75.4, 97.2, 127.8], "iao_charge": -0.34}, {"atom": "As100", "bonds_angstrom": {"S248": 2.273, "Ga92": 2.454, "In93": 2.643, "As97": 2.754}, "bond_angles_degrees": [99.2, 101.8, 104.5, 108.8, 116.3, 124.9], "iao_charge": 0.11, "iao_charge_in_the_clean_stack": -0.14}, {"atom": "As103", "bonds_angstrom": {"Ga96": 2.425, "Al171": 2.465, "In95": 2.591, "Al114": 2.621}, "bond_angles_degrees": [73.1, 99.9, 107.5, 118.2, 119.3, 129.2], "iao_charge": -0.33, "iao_charge_in_the_clean_stack": -0.18}, {"atom": "As97", "bonds_angstrom": {"Al113": 2.462, "Ga90": 2.503, "In89": 2.663, "As100": 2.754}, "bond_angles_degrees": [99.6, 100.9, 105.9, 110.6, 114.3, 122.0], "iao_charge": -0.23, "iao_charge_in_the_clean_stack": -0.35}, {"atom": "O137", "bonds_angstrom": {"Al178": 1.796, "Al192": 1.886, "Al138": 2.048}, "bond_angles_degrees": [89.1, 121.1, 143.0], "iao_charge": -0.88, "iao_charge_in_the_clean_stack": -0.89}, {"atom": "Al157", "bonds_angstrom": {"O132": 1.748, "O168": 1.79, "O125": 1.83, "O154": 1.89}, "bond_angles_degrees": [95.5, 96.1, 98.7, 104.7, 107.9, 149.7], "iao_charge": 1.34, "iao_charge_in_the_clean_stack": 1.31}, {"atom": "Al171", "bonds_angstrom": {"O145": 1.768, "O246": 1.908, "O151": 1.975, "S248": 2.374, "As103": 2.465}, "iao_charge": 0.99, "iao_charge_in_the_clean_stack": 1.11}, {"atom": "O191", "bonds_angstrom": {"Al210": 1.684, "Al114": 1.725}, "bond_angles_degrees": [144.6], "iao_charge": -0.96, "iao_charge_in_the_clean_stack": -0.89}], "distances_across_the_defect_angstrom": {"As100–As103": 4.94}, "new_bonds_angstrom": {"As97–As100": 2.75, "As100–S248": 2.27, "As103–Al114": 2.62, "Al117–S248": 2.49, "Al118–O183": 2.06, "Al119–O228": 2.28, "O137–Al138": 2.05, "O167–Al173": 2.17, "Al171–S248": 2.37}, "broken_bonds_angstrom": {"As100–As103": 4.94, "O137–Al157": 2.35, "Al171–O191": 3.26}, "largest_move_of_a_host_atom_angstrom": {"within 5 Å": 1.35, "beyond": 0.39}, "hirshfeld_spins": {"As97": 0.3, "As100": 0.22, "S248": 0.09}, "hyperfine_couplings_MHz": [{"atom": "As100", "isotope": "As-75", "isotropic": 1510.2, "principal_values": [1428.2, 1466.4, 1636.0]}, {"atom": "As97", "isotope": "As-75", "isotropic": 615.3, "principal_values": [516.5, 520.2, 809.1]}, {"atom": "In93", "isotope": "In-115", "isotropic": 64.3, "principal_values": [53.4, 55.5, 84.1]}, {"atom": "Ga90", "isotope": "Ga-69", "isotropic": 40.5, "principal_values": [33.9, 35.8, 51.8]}], "localised_orbitals": [{"eV": 0.5, "spin": "up", "filling": 1.0, "share_on_the_near_atoms": 0.69, "largest_shares": {"As97": 0.26, "As100": 0.22, "S248": 0.08}}, {"eV": 1.4, "spin": "down", "filling": 0.0, "share_on_the_near_atoms": 0.58, "largest_shares": {"As97": 0.21, "As100": 0.16, "S248": 0.07, "Ga90": 0.04}}], "included_correction_for_periodic_images_eV": 0.06}, {"charge": "−2", "net_spin_moment_mu_B": 0, "atoms": [{"atom": "S248", "bonds_angstrom": {"As100": 2.249, "Al171": 2.369, "Al117": 2.463}, "bond_angles_degrees": [76.4, 96.3, 130.5], "iao_charge": -0.32}, {"atom": "As100", "bonds_angstrom": {"S248": 2.249, "Ga92": 2.421, "In93": 2.624}, "bond_angles_degrees": [98.1, 103.5, 112.6], "iao_charge": 0.0, "iao_charge_in_the_clean_stack": -0.14}, {"atom": "As103", "bonds_angstrom": {"Ga96": 2.431, "Al171": 2.461, "In95": 2.593, "Al114": 2.618}, "bond_angles_degrees": [73.0, 97.6, 105.4, 119.1, 120.4, 130.7], "iao_charge": -0.34, "iao_charge_in_the_clean_stack": -0.18}, {"atom": "O137", "bonds_angstrom": {"Al178": 1.79, "Al192": 1.869, "Al138": 2.023}, "bond_angles_degrees": [90.0, 120.7, 143.2], "iao_charge": -0.88, "iao_charge_in_the_clean_stack": -0.89}, {"atom": "Al157", "bonds_angstrom": {"O132": 1.74, "O168": 1.788, "O125": 1.829, "O154": 1.885}, "bond_angles_degrees": [95.6, 95.8, 97.6, 106.2, 108.9, 148.9], "iao_charge": 1.34, "iao_charge_in_the_clean_stack": 1.31}, {"atom": "Al171", "bonds_angstrom": {"O145": 1.765, "O246": 1.907, "O151": 1.97, "S248": 2.369, "As103": 2.461}, "iao_charge": 0.98, "iao_charge_in_the_clean_stack": 1.11}, {"atom": "O191", "bonds_angstrom": {"Al210": 1.683, "Al114": 1.729}, "bond_angles_degrees": [146.2], "iao_charge": -0.96, "iao_charge_in_the_clean_stack": -0.89}], "distances_across_the_defect_angstrom": {"As100–As103": 5.01}, "new_bonds_angstrom": {"As100–S248": 2.25, "As103–Al114": 2.62, "Al117–S248": 2.46, "Al118–O183": 2.26, "O137–Al138": 2.02, "Al171–S248": 2.37}, "broken_bonds_angstrom": {"As100–As103": 5.01, "O137–Al157": 2.4, "Al171–O191": 3.25}, "largest_move_of_a_host_atom_angstrom": {"within 5 Å": 1.42, "beyond": 0.44}, "localised_orbitals": [{"eV": -0.28, "spin": "both", "filling": 1.0, "share_on_the_near_atoms": 0.39, "largest_shares": {"As100": 0.11, "As103": 0.09, "As87": 0.05, "As104": 0.05}}, {"eV": -0.08, "spin": "both", "filling": 1.0, "share_on_the_near_atoms": 0.55, "largest_shares": {"As97": 0.21, "As103": 0.13, "As102": 0.08, "As100": 0.07}}], "included_correction_for_periodic_images_eV": 0.2}], "higher_forms_with_the_passivant": {"charge +2": {"r²SCAN": [{"eV_higher": 0.18, "net_spin_moment_mu_B": 0, "new_bonds_angstrom": {"In89–As103": 2.89, "In95–S248": 2.58, "Ga96–S248": 2.39, "As97–As100": 2.49, "As103–As104": 2.34, "Al171–S248": 2.33}, "broken_bonds_angstrom": {"In89–As104": 3.11, "In95–As103": 5.9, "Ga96–As104": 4.28, "As100–As103": 5.87, "As103–Al171": 3.84, "Al184–O214": 2.74}}, {"eV_higher": 0.47, "net_spin_moment_mu_B": 0, "new_bonds_angstrom": {"As97–As100": 2.51, "As100–S248": 2.18, "Al117–S248": 2.42}, "broken_bonds_angstrom": {"As100–As103": 4.41, "Al184–O214": 2.6}}, {"eV_higher": 0.55, "net_spin_moment_mu_B": 0, "new_bonds_angstrom": {"As87–As103": 2.48, "In95–S248": 2.67, "As97–As100": 2.5, "As103–S248": 2.32, "Al171–S248": 2.32}, "broken_bonds_angstrom": {"As87–Ga96": 3.7, "In95–As103": 3.26, "As100–As103": 4.81, "As103–Al171": 3.88, "Al184–O214": 2.64}}, {"eV_higher": 0.76, "net_spin_moment_mu_B": 0, "new_bonds_angstrom": {"As85–As103": 2.69, "In95–S248": 2.65, "As97–As100": 2.49, "As103–S248": 2.31, "Al171–S248": 2.34}, "broken_bonds_angstrom": {"In95–As103": 3.1, "As100–As103": 5.64, "As103–Al171": 3.27, "Al184–O214": 2.68}}]}, "charge +1": {"r²SCAN": [{"eV_higher": 0.32, "net_spin_moment_mu_B": 1, "new_bonds_angstrom": {"As97–As100": 2.51, "As100–S248": 2.18, "Al117–S248": 2.42}, "broken_bonds_angstrom": {"As100–As103": 4.46, "Al184–O214": 2.63}}, {"eV_higher": 0.38, "net_spin_moment_mu_B": 1, "new_bonds_angstrom": {"As97–As100": 2.51, "As100–S248": 2.23, "Al117–S248": 2.52, "Al119–O228": 2.25, "Al171–S248": 2.54}, "broken_bonds_angstrom": {"As100–As103": 4.37, "Al171–O191": 3.24, "Al184–O214": 2.66}}, {"eV_higher": 0.75, "net_spin_moment_mu_B": 1, "new_bonds_angstrom": {"In95–S248": 2.79, "As97–As100": 2.5, "As103–S248": 2.29, "Al171–S248": 2.3}, "broken_bonds_angstrom": {"As100–As103": 5.36, "As103–Al171": 2.97, "Al184–O214": 2.62}}]}, "charge 0": {"HSE06": [{"eV_higher": 0.04, "net_spin_moment_mu_B": 0, "new_bonds_angstrom": {"As97–As100": 2.5, "As100–S248": 2.22, "As103–Al114": 2.64, "Al117–S248": 2.49, "Al119–O228": 2.18, "O137–Al138": 2.09, "Al171–S248": 2.54}, "broken_bonds_angstrom": {"As100–As103": 4.91, "Al171–O191": 3.31, "Al184–O214": 2.51}}], "r²SCAN": [{"eV_higher": 0.18, "net_spin_moment_mu_B": 0, "new_bonds_angstrom": {"As97–As100": 2.51, "As100–S248": 2.23, "As103–Al114": 2.67, "Al117–S248": 2.51, "Al119–O228": 2.17, "O137–Al138": 2.22, "Al171–S248": 2.54}, "broken_bonds_angstrom": {"As100–As103": 4.9, "Al171–O191": 3.29, "Al184–O214": 2.53}}, {"eV_higher": 0.23, "net_spin_moment_mu_B": 0, "new_bonds_angstrom": {"As97–As100": 2.52, "As100–S248": 2.18, "Al117–S248": 2.41}, "broken_bonds_angstrom": {"As100–As103": 3.89, "Al184–O214": 2.51}}, {"eV_higher": 0.28, "net_spin_moment_mu_B": 0, "new_bonds_angstrom": {"As97–As100": 2.51, "As100–S248": 2.18, "As103–Al114": 2.77, "Al117–S248": 2.41}, "broken_bonds_angstrom": {"As100–As103": 5.05, "Al184–O214": 2.5}}, {"eV_higher": 0.47, "net_spin_moment_mu_B": 0, "new_bonds_angstrom": {"As97–As100": 2.5, "As103–Al114": 2.71, "As103–S248": 2.29, "Al171–S248": 2.23}, "broken_bonds_angstrom": {"As100–As103": 5.3, "As103–Al171": 2.96}}, {"eV_higher": 0.62, "net_spin_moment_mu_B": 0, "new_bonds_angstrom": {"Ga92–S248": 2.28, "As100–Al117": 2.63, "As100–S248": 2.18}, "broken_bonds_angstrom": {"Ga92–As100": 3.63}}]}, "charge −1": {"r²SCAN": [{"eV_higher": 0.28, "net_spin_moment_mu_B": 1, "new_bonds_angstrom": {"As97–As100": 2.77, "As100–S248": 2.28, "Al117–S248": 2.48, "Al171–S248": 2.44}, "broken_bonds_angstrom": {"As100–As103": 3.95, "Al171–O191": 3.18}}, {"eV_higher": 0.35, "net_spin_moment_mu_B": 1, "new_bonds_angstrom": {"As100–S248": 2.26, "Al117–S248": 2.5, "Al171–S248": 2.37}, "broken_bonds_angstrom": {"As100–As103": 4.56, "Al171–O191": 3.17}}, {"eV_higher": 0.48, "net_spin_moment_mu_B": 1, "new_bonds_angstrom": {"As97–As100": 2.54, "Al117–S248": 2.5, "Al119–S248": 2.67, "O137–Al138": 2.14, "Al171–S248": 2.26}, "broken_bonds_angstrom": {"As100–As103": 4.88, "Al155–O164": 2.82, "Al171–O191": 2.98, "Al184–O214": 2.66}}]}, "charge −2": {"HSE06": [{"eV_higher": 0.19, "net_spin_moment_mu_B": 0, "new_bonds_angstrom": {"As97–As100": 2.52, "As103–Al114": 2.64, "Al117–S248": 2.46, "Al118–O183": 2.04, "Al119–S248": 2.64, "O137–Al138": 1.97, "O167–Al173": 2.17, "Al171–S248": 2.24}, "broken_bonds_angstrom": {"As100–As103": 5.32, "O137–Al157": 2.39, "Al155–O164": 2.82, "Al171–O191": 3.08, "Al184–O214": 2.51}}], "r²SCAN": [{"eV_higher": 0.2, "net_spin_moment_mu_B": 0, "new_bonds_angstrom": {"As97–As100": 2.55, "As100–S248": 2.66, "As103–Al114": 2.66, "Al117–S248": 2.49, "Al118–O183": 2.05, "Al119–S248": 2.67, "O137–Al138": 1.99, "O167–Al173": 2.16, "Al171–S248": 2.25}, "broken_bonds_angstrom": {"As100–As103": 5.3, "O137–Al157": 2.36, "Al155–O164": 2.81, "Al171–O191": 3.09, "Al184–O214": 2.5}}, {"eV_higher": 0.31, "net_spin_moment_mu_B": 0, "new_bonds_angstrom": {"As100–S248": 2.26, "Al117–S248": 2.46, "O137–Al138": 2.22, "Al171–S248": 2.43}, "broken_bonds_angstrom": {"As100–As103": 4.12, "Al171–O191": 3.18}}, {"eV_higher": 0.56, "net_spin_moment_mu_B": 0, "new_bonds_angstrom": {"As97–As100": 2.52, "Al117–S248": 2.46, "Al119–S248": 2.47, "O137–Al138": 2.1, "Al171–S248": 2.29}, "broken_bonds_angstrom": {"As100–As103": 4.31, "Al155–O164": 2.88, "Al171–O191": 3.01, "Al184–O214": 2.6}}]}}, "charges_tried_and_not_held_with_the_passivant": {"r²SCAN": {"+4": "the charge or a change of bonds went elsewhere in the stack", "+3": "the charge or a change of bonds went elsewhere in the stack"}}, "run_times": ["r²SCAN relaxation in our DFT code, 10 runs (247 atoms): 98 to 838 s each on 16 vCPUs (AMD EPYC).", "search of the defect's forms with the learned potential PET-MAD, 4 runs (247 to 248 atoms): 222 to 328 s each on 16 vCPUs (AMD EPYC, Intel Xeon).", "r²SCAN single point with a search for lower states in our DFT code, 3 runs (247 atoms): 100 to 141 s each on 32 vCPUs (AMD EPYC).", "r²SCAN rough single points on the proposed forms in our DFT code, 7 runs (247 to 248 atoms): 121 to 248 s each on 16 vCPUs (AMD EPYC, AMD EPYC 9755, Intel Xeon).", "relaxations with a learned potential, and not DFT, 14 runs (247 to 248 atoms): 4 to 15 s each on one shared H100.", "HSE06 relaxation in our DFT code, 4 runs (247 atoms): 217 to 1,009 s each on 32 vCPUs (AMD EPYC).", "HSE06 single point with a search for lower states in our DFT code, 3 runs (247 atoms): 49 to 54 s each on one H200.", "HSE06 single point with a search for lower states in our DFT code, 6 runs (247 to 248 atoms): 52 to 64 s each on one H100.", "HISS single point with a search for lower states in our DFT code, 4 runs (247 atoms): 69 to 81 s each on one H200.", "TASK single point with a search for lower states in our DFT code, 4 runs (247 atoms): 102 to 189 s each on 32 vCPUs (AMD EPYC, Intel Xeon).", "r²SCAN relaxation in our DFT code, 57 runs (247 to 248 atoms): 14 to 48 s each on one H100.", "r²SCAN single point with a search for lower states in our DFT code, 9 runs (248 atoms): 15 to 33 s each on one H100.", "HSE06 relaxation in our DFT code, 8 runs (248 atoms): 25 to 58 s each on one H100.", "HISS single point with a search for lower states in our DFT code, 5 runs (248 atoms): 71 to 116 s each on one H100.", "TASK single point with a search for lower states in our DFT code, 5 runs (248 atoms): 15 to 24 s each on one H100."]}